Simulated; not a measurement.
{"formula": "Sc3Zr3MnAs2", "space_group": "P-62m", "property": "electric field gradients and quadrupole couplings", "method": {"name": "r²SCAN", "program": "dft", "known_error": "In our tests on 74 crystals, none a known magnet or with a U, 83 quadrupole couplings lay typically 10% from the measured ones, but small ones can be far off, and in four salts with nearly degenerate d orbitals Fe's Mössbauer splittings were mostly 1.6 to 3 times too large."}, "notes": ["The gradients are for atoms at rest. Vzz is the tensor's principal value of largest size. A coupling is the size of eQVzz/h, for the isotope's tabulated quadrupole moment Q (Stone, IAEA, INDC(NDS)-0833, 2021).", "The gradients are those of the magnetic state, whose order, uneven filling of the orbitals or slight distortion can give a site a gradient or an asymmetry that the structure's symmetry forbids. Where it makes a site's atoms differ, the largest is given. An NQR line leaves out the hyperfine field of that order, which would split it.", "The remaining notes are on the crystal's structure and ground state.", "r²SCAN can give a metal moments that are too large, or that the real one lacks, and can choose the wrong order."], "caution": "Some of these results are doubtful; see the notes after them.", "values": {"sites": {"Sc": {"Vzz_1e21_V_per_m2": 0.55, "asymmetry": 0.89, "isotope": "45Sc", "quadrupole_coupling_size_MHz": 2.93, "highest_NQR_line_MHz": 0.574}, "Zr": {"Vzz_1e21_V_per_m2": -4.34, "asymmetry": 0.1, "isotope": "91Zr", "quadrupole_coupling_size_MHz": 18.5, "highest_NQR_line_MHz": 5.53}, "Mn": {"Vzz_1e21_V_per_m2": 4.36, "asymmetry": 0.0, "isotope": "55Mn", "quadrupole_coupling_size_MHz": 34.8, "highest_NQR_line_MHz": 10.4}, "As": {"Vzz_1e21_V_per_m2": 0.07, "asymmetry": 0.0, "Vzz_axis": "along c", "isotope": "75As", "quadrupole_coupling_size_MHz": 0.522, "highest_NQR_line_MHz": 0.261}}}, "structure": {"cell": {"a": 7.375, "c": 3.773}, "sites": [["Sc", "3f", 0.2513, 0, 0], ["Zr", "3g", 0.5935, 0, 0.5], ["Mn", "1b", 0, 0, 0.5], ["As", "2c", "1/3", "2/3", 0]], "relaxed_in": "r²SCAN", "starting_structure": "a calculated one from the Open Quantum Materials Database"}, "ground_state": {"method": "r²SCAN", "program": "dft", "energy_above_hull_meV_per_atom": 74, "magnetic_order": "ferromagnetic"}, "notes_on_the_results": {"notes": ["By Löwdin's projections, As's p orbital along the axis of Vzz holds 1.32 electrons, and the two across it 1.34 each on average. These counts move charge from anions to cations, so they compare only between sites with like neighbours, and to about 0.03 electron. In our tests an imbalance of under 0.2 electron followed the gradient poorly.", "At Sc, Zr and Mn, a coarser mesh of k-points may change the gradient by up to a quarter, or by 0.04 × 10²¹ V/m² where it is small.", "Where the asymmetry is near 1, Vzz's sign and axis say little."]}, "run_times": {"this_property": ["r²SCAN single point with electric field gradients, 2 runs (9 atoms, spin-polarised): 78 s (1,377 k-points) and 3.0 min (2,662 k-points) on 16 vCPUs (Intel Xeon).", "r²SCAN single point (9 atoms, 624 k-points, spin-polarised): 3.2 min on 4 vCPUs (Intel Xeon).", "Together these used 81 vCPU-minutes."]}}